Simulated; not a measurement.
{"formula": "Ca2AgPaS5", "space_group": "Cmc2_1", "property": "electric field gradients and quadrupole couplings", "method": {"name": "r²SCAN+rVV10", "program": "dft", "known_error": "In our tests on 74 crystals, 83 quadrupole couplings of various elements lay typically 10% from the measured ones, and within 25% four times in five, though small ones can be far off."}, "notes": ["The gradients are for atoms at rest. Vzz is the tensor's principal value of largest size. A coupling is the size of eQVzz/h, for the isotope's tabulated quadrupole moment Q (Stone, IAEA, INDC(NDS)-0833, 2021). A site's number counts its element's sites in the structure's order. The gradients are calculated with harder PAW data than usual, which can change the gradients at elements other than Pa by about a tenth.", "Spin–orbit coupling is left out, which can move the gradients at and beside Pa. In our tests it moved some heavy elements' by next to nothing, and Bi's in Bi₂Se₃ by over half.", "The remaining notes are on the crystal's structure and ground state.", "Few compounds of Pa have been made, so a missing competing phase is likelier than usual.", "r²SCAN+rVV10 puts Cu's and Ag's filled d levels too high, so such a compound's gap is typically 0.6 to 1.1 eV too narrow, and can close.", "With spin–orbit coupling a gap in r²SCAN+rVV10 is usually too narrow, so it needn't be nearer the real one than the gap without."], "structure": {"cell": {"a": 4.032, "b": 16.216, "c": 13.743}, "sites": [["Ag", "4a", 0, 0.0988, 0], ["Ca", "4a", 0, 0.4343, 0.2543], ["Ca", "4a", 0, 0.4296, 0.9809], ["Pa", "4a", 0, 0.2653, 0.6242], ["S", "4a", 0, -0.0041, 0.8663], ["S", "4a", 0, 0.1035, 0.6193], ["S", "4a", 0, 0.2498, 0.2495], ["S", "4a", 0, 0.2523, 0.9934], ["S", "4a", 0, 0.4249, 0.6161]], "relaxed_in": "r²SCAN+rVV10", "starting_structure": "a calculated one from the Alexandria database"}, "values": {"sites": {"Ag": {"Vzz_1e21_V_per_m2": -7.14, "asymmetry": 0.17}, "Ca1": {"Vzz_1e21_V_per_m2": 2.93, "asymmetry": 0.11, "isotope": "43Ca", "quadrupole_coupling_size_MHz": 2.89, "highest_NQR_line_MHz": 0.618}, "Ca2": {"Vzz_1e21_V_per_m2": 2.76, "asymmetry": 0.09, "isotope": "43Ca", "quadrupole_coupling_size_MHz": 2.73, "highest_NQR_line_MHz": 0.584}, "Pa": {"Vzz_1e21_V_per_m2": 25.0, "asymmetry": 0.03, "Vzz_axis": "along c"}, "S1": {"Vzz_1e21_V_per_m2": 5.98, "asymmetry": 0.13, "isotope": "33S", "quadrupole_coupling_size_MHz": 10.0, "highest_NQR_line_MHz": 5.03}, "S2": {"Vzz_1e21_V_per_m2": -0.89, "asymmetry": 0.52, "isotope": "33S", "quadrupole_coupling_size_MHz": 1.49, "highest_NQR_line_MHz": 0.776}, "S3": {"Vzz_1e21_V_per_m2": 0.83, "asymmetry": 0.57, "isotope": "33S", "quadrupole_coupling_size_MHz": 1.39, "highest_NQR_line_MHz": 0.731}, "S4": {"Vzz_1e21_V_per_m2": 3.46, "asymmetry": 0.07, "isotope": "33S", "quadrupole_coupling_size_MHz": 5.8, "highest_NQR_line_MHz": 2.9}, "S5": {"Vzz_1e21_V_per_m2": -4.12, "asymmetry": 0.15, "isotope": "33S", "quadrupole_coupling_size_MHz": 6.91, "highest_NQR_line_MHz": 3.47}}}, "ground_state": {"method": "r²SCAN+rVV10", "program": "dft", "energy_above_hull_meV_per_atom": 58, "magnetic_order": "none"}, "notes_on_the_results": {"notes": ["Among the atoms of Pa, Vzz lies along 2 different directions."]}, "run_times": {"this_property": ["r²SCAN+rVV10 single point with electric field gradients (18 atoms, 96 k-points, 800 eV cutoff): 2.0 min on 16 vCPUs (Intel Xeon)."]}}